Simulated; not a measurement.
{"formula": "Ta6VPd", "space_group": "I4/mmm", "property": "Bader charges", "method": {"name": "r²SCAN, with Bader's analysis of the density", "program": "our DFT code", "known_error": "In our tests on over 100 crystals, our DFT code's and VASP's mean charges of an element differed by 0.01 e in the median, and by about 0.3 e at most, in perchlorates, where our DFT code's match a calculation with all the electrons."}, "notes": ["Sites are numbered by element in the order of the structure's list, and are given only where an element's atoms differ by 0.05 e or more.", "A Bader charge is not an oxidation state: in a salt it's usually smaller, and in an alloy it also counts how the atoms share the space.", "Our own script averages the atoms' charges, and gives any maximum of the density on a bond between two like atoms of a non-metal or metalloid to those atoms.", "Electrons between the atoms, as in an electride, count as an atom's unless the density has a maximum there.", "The values leave out spin–orbit coupling."], "caution": "The crystal's structure or ground state is in some doubt; see the notes after the results.", "structure": {"cell": {"a": 4.584, "c": 12.991}, "sites": [["Ta", "4e", 0, 0, 0.2453], ["Ta", "8g", 0, 0.5, 0.1227], ["V", "2a", 0, 0, 0], ["Pd", "2b", 0, 0, 0.5]], "relaxed_in": "r²SCAN", "starting_structure": "a calculated one from the Alexandria database"}, "values": {"mean_charges_e": {"Ta": 0.18, "V": 0.32, "Pd": -1.41}, "charges_of_unlike_sites_e": {"Ta1": -0.01, "Ta2": 0.28}, "mean_basin_volumes_Å3": {"Ta": 17.3, "V": 13.0, "Pd": 19.7}}, "ground_state": {"method": "r²SCAN", "program": "our DFT code", "energy_above_hull_meV_per_atom": 71, "magnetic_order": "antiferromagnetic"}, "notes_on_the_results": {"notes": ["The remaining notes are on the crystal's structure and ground state.", "Only some starts reach its moments, and DFT often gives such a metal moments that the real one lacks, so this one's may not be real."]}, "run_times": {"this_property": ["Our DFT code, r²SCAN single point with Bader charges (16 atoms, 400 k-points, spin-polarised): 70 s on 16 vCPUs (AMD EPYC)."]}}